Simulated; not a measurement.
{"material": "amorphous SiO₂/largely crystalline HfO₂ with an oxide layer of 50% In and 50% Sn", "family": "dipole layers between amorphous silica and largely crystalline hafnia", "design": {"dopant": "Sn", "codopant": "In", "share": 50}, "added_cations_1e14_per_cm2": {"In": 3.63, "Sn": 3.63}, "method": "Learned potentials made this structure. NEP89 quenched the two films, and PET-MAD relaxed them, and then, with every mass set to 25 u, melted the middle of the stack at 5000 K, held it at 3200 K for 4.5 ps, cooled it to 1400 K in 9 ps and then to 100 K, and relaxed it. r²SCAN at 500 eV (PAW, Γ point, dipole correction) then relaxed it for up to 12 steps, towards 0.12 eV/Å. Atoms tagged 0 stayed where the potentials put them, and those tagged 2 moved as one body. The undoped stacks' and crystalline oxides' values were calculated beforehand in the DFT code, with the same PAW files. A threshold shift is the vacuum step of a blank, which is the same stack with a layer of HfO₂, less this stack's.", "check_against_measurements": "This method missed its check: for six elements, differences between mean shifts were 0.32 V off, where 0.25 was allowed and predicting no change gives 0.44. That supports a large change's direction, and not its size. The other quantities are unchecked. No measured shift was compared for In. No measured shift was compared for Sn.", "limits": "There is no silicon channel, gate metal or fixed charge, and the layer was put at the interface by hand. The potentials have no explicit long-range electrostatics. PET-MAD's energies favour large dipoles more than r²SCAN's do, so it probably exaggerates differences between layers. The slab's free faces can set its gap. The melt's height is fixed by an assumed volume for each oxide, which the added thickness mostly repeats.", "note": "This is one small glass. Its step scatters from glass to glass by 0.6 to 1.2 V, depending on the layer, so only the mean of many is a prediction. A state's shares are as the DFT code divides it among the atoms, and another division would give other shares.", "zero_of_the_shifts": "The blank only adds HfO₂ to HfO₂, which should shift nothing, yet its vacuum step lies 0.26 ± 0.05 V from that of the stack with no layer, for an unknown cause. So the zero of these shifts is unsure by about that much, and those from the blank were mostly more negative than the measured ones. This layer's mean shift is negative from the blank and positive from the stack with no layer, so the calculation doesn't show which way it moves a threshold.", "threshold_shift_of_all_cells_V": {"mean": -0.106, "standard_error": 0.069, "cells": 125, "mean_from_the_stack_with_no_layer": 0.149}, "r2SCAN": {"vacuum_step_hafnia_less_silica_eV": -1.56, "slab_gap_eV": 2.579, "highest_filled_state_shares": {"O": 0.95, "Si": 0.0, "Hf": 0.05, "Sn": 0.0, "In": 0.0}, "lowest_empty_state_shares": {"O": 0.59, "Si": 0.02, "Hf": 0.03, "Sn": 0.23, "In": 0.14}, "threshold_shift_V": 0.001, "largest_force_left_eV_per_angstrom": 0.041, "dopants": {"In": {"effective_coordination_number": 4.58, "oxygen_bond_angstrom": 2.128, "share_of_its_oxygens_on_Si": 0.13, "share_of_its_oxygens_on_Hf": 0.67}, "Sn": {"effective_coordination_number": 4.59, "oxygen_bond_angstrom": 2.011, "share_of_its_oxygens_on_Si": 0.31, "share_of_its_oxygens_on_Hf": 0.31}}, "Si_O_Si_bridges": 43, "oxygens_on_one_Si": 10, "O_O_bonds": 0}, "structure_from_the_learned_potentials": {"cell_angstrom": [10.5, 10.5, 29.0], "elements": "O O Si O O O O Si Si O O Si O O O Si O O Si Si Si O O Si O O O Si O O Si Si O O O O O Si Si O O O Si Si O O Si O O Si O O O O O O O O O Si O Si Si O O O O Si Si O O Si O Hf O Hf O Hf Hf O O Hf Hf O O O O Hf O O O O O O O Hf O Hf O Hf O Hf O O Hf O O Hf O O O Hf O Hf O O O O O Hf O O O Hf O O O O Hf Hf O Hf Hf Hf O O O Hf O O O O O Hf Sn O In O O O O O Sn O Sn O O O Sn O In O In In O O", "tags": "0111010001010011100100100000110011000100101011101110101000011010111101111122111211212222112221121111121221112222222211111211121212211212222112221111111111111111111111", "positions_angstrom": [[2.293, 9.936, 7.12], [7.733, 0.629, 10.047], [2.852, 8.276, 18.956], [3.348, 4.734, 11.002], [10.026, 10.475, 7.325], [9.871, 7.192, 11.606], [7.614, 9.796, 6.016], [3.198, 8.731, 6.526], [0.568, 2.601, 8.593], [4.121, 1.786, 12.466], [9.346, 1.275, 5.228], [3.79, 1.262, 10.968], [1.461, 1.271, 8.601], [9.196, 4.045, 5.36], [5.999, 6.113, 15.527], [6.188, 6.17, 9.747], [10.027, 2.877, 16.458], [6.15, 9.936, 8.172], [1.002, 10.329, 8.02], [7.226, 4.039, 11.67], [3.392, 6.002, 7.402], [3.493, 7.612, 7.678], [8.006, 5.355, 12.267], [0.441, 7.893, 5.725], [5.853, 1.203, 6.21], [0.282, 7.858, 7.367], [1.754, 5.787, 7.468], [6.083, 5.442, 6.667], [7.342, 7.13, 10.49], [5.052, 0.347, 10.445], [0.398, 6.431, 8.177], [9.341, 2.633, 6.149], [6.472, 4.657, 10.348], [3.712, 2.47, 9.897], [2.081, 8.043, 5.453], [0.166, 2.857, 7.051], [4.703, 9.292, 6.044], [3.114, 3.93, 9.609], [6.062, 10.117, 6.555], [10.09, 9.16, 5.144], [6.197, 3.39, 12.716], [6.029, 2.026, 8.671], [3.677, 6.291, 11.399], [9.2, 10.286, 5.92], [0.812, 9.568, 9.507], [1.538, 3.723, 9.246], [0.908, 10.307, 10.988], [9.614, 5.577, 7.582], [10.126, 0.819, 11.177], [5.007, 2.637, 13.513], [9.651, 2.5, 9.334], [6.267, 6.156, 8.11], [4.44, 6.628, 12.758], [4.55, 5.86, 6.201], [2.39, 0.476, 11.08], [10.116, 6.56, 5.214], [7.469, 5.895, 5.894], [5.995, 3.833, 6.671], [8.076, 2.392, 7.129], [6.246, 0.57, 9.365], [1.245, 2.224, 18.12], [9.087, 5.544, 6.005], [8.924, 1.665, 10.499], [3.85, 4.76, 8.372], [0.805, 9.397, 12.326], [2.154, 6.913, 11.409], [4.735, 6.743, 10.212], [0.691, 6.181, 11.299], [6.465, 2.39, 7.153], [8.266, 2.829, 11.416], [0.424, 6.189, 9.71], [8.233, 6.899, 11.832], [2.8, 7.184, 20.182], [9.928, 3.445, 18.419], [4.586, 0.551, 21.846], [8.078, 1.812, 23.425], [2.712, 9.741, 19.665], [8.206, 0.855, 19.758], [4.527, 4.726, 16.01], [6.324, 2.964, 23.854], [3.268, 6.396, 15.7], [9.202, 9.666, 16.731], [9.824, 4.398, 22.323], [5.619, 1.552, 14.633], [4.585, 5.8, 21.841], [9.831, 0.522, 23.8], [1.075, 0.556, 21.842], [4.58, 7.06, 23.422], [6.408, 1.926, 20.024], [9.924, 2.023, 19.866], [9.834, 8.213, 23.852], [8.081, 8.528, 22.039], [4.583, 8.527, 22.034], [6.512, 7.198, 19.455], [8.161, 4.967, 18.102], [4.579, 1.812, 23.425], [8.088, 2.376, 18.185], [4.68, 6.157, 19.757], [0.333, 4.821, 12.065], [6.39, 3.461, 18.554], [4.348, 7.918, 18.422], [1.076, 1.813, 23.424], [0.178, 10.352, 17.831], [1.075, 3.28, 22.033], [1.077, 7.063, 23.419], [2.812, 1.747, 19.978], [7.838, 10.152, 18.215], [0.958, 6.168, 19.751], [6.335, 0.522, 23.797], [4.578, 3.274, 22.03], [2.828, 5.771, 23.785], [9.831, 9.65, 22.326], [8.074, 5.806, 21.842], [2.827, 4.393, 22.32], [8.076, 3.279, 22.035], [1.07, 5.804, 21.839], [4.625, 2.456, 18.381], [0.788, 6.667, 13.869], [6.324, 4.744, 20.187], [6.308, 8.826, 18.195], [1.646, 7.671, 18.043], [2.828, 8.21, 23.851], [5.028, 10.498, 17.798], [4.685, 0.872, 19.694], [1.088, 4.772, 18.372], [6.329, 5.771, 23.798], [9.789, 4.706, 20.209], [6.328, 8.212, 23.856], [0.932, 0.62, 19.536], [6.334, 9.646, 22.328], [8.086, 0.555, 21.844], [2.848, 3.403, 18.718], [8.217, 6.121, 19.778], [6.327, 4.397, 22.325], [6.148, 9.811, 20.106], [9.826, 2.964, 23.852], [2.828, 0.521, 23.793], [8.08, 7.06, 23.426], [2.827, 2.962, 23.85], [9.803, 7.22, 19.561], [9.8, 10.035, 20.288], [1.08, 8.53, 22.028], [9.825, 5.772, 23.795], [2.831, 9.646, 22.326], [1.448, 2.404, 15.979], [2.979, 4.703, 20.234], [1.287, 7.0, 16.016], [7.832, 7.97, 16.974], [8.168, 7.903, 13.141], [5.166, 9.124, 15.56], [10.454, 8.709, 15.381], [2.886, 3.636, 16.658], [4.53, 0.442, 15.888], [2.611, 0.788, 15.77], [10.174, 8.293, 13.449], [4.216, 3.757, 14.324], [1.11, 3.245, 14.244], [4.648, 4.986, 18.156], [10.368, 4.754, 14.077], [8.455, 4.268, 14.637], [8.007, 2.497, 15.735], [8.483, 0.53, 15.58], [7.994, 5.928, 16.124], [4.723, 7.451, 14.552], [6.295, 3.576, 16.491], [10.126, 5.751, 15.977]]}, "structure_after_r2SCAN": {"cell_angstrom": [10.5, 10.5, 29.0], "elements": "O O Si O O O O Si Si O O Si O O O Si O O Si Si Si O O Si O O O Si O O Si Si O O O O O Si Si O O O Si Si O O Si O O Si O O O O O O O O O Si O Si Si O O O O Si Si O O Si O Hf O Hf O Hf Hf O O Hf Hf O O O O Hf O O O O O O O Hf O Hf O Hf O Hf O O Hf O O Hf O O O Hf O Hf O O O O O Hf O O O Hf O O O O Hf Hf O Hf Hf Hf O O O Hf O O O O O Hf Sn O In O O O O O Sn O Sn O O O Sn O In O In In O O", "tags": "0111010001010011100100100000110011000100101011101110101000011010111101111122111211212222112221121111121221112222222211111211121212211212222112221111111111111111111111", "positions_angstrom": [[2.293, 9.936, 7.12], [7.719, 0.641, 10.06], [2.72, 8.426, 18.823], [3.303, 4.775, 10.986], [10.026, 10.475, 7.325], [9.816, 7.288, 11.515], [7.614, 9.796, 6.016], [3.198, 8.731, 6.526], [0.568, 2.601, 8.593], [4.125, 1.805, 12.436], [9.346, 1.275, 5.228], [3.786, 1.282, 10.944], [1.461, 1.271, 8.601], [9.196, 4.045, 5.36], [5.87, 6.266, 15.423], [6.14, 6.201, 9.729], [9.89, 2.978, 16.31], [6.15, 9.936, 8.172], [1.002, 10.329, 8.02], [7.214, 4.091, 11.63], [3.392, 6.002, 7.402], [3.493, 7.612, 7.678], [8.0, 5.419, 12.19], [0.441, 7.893, 5.725], [5.853, 1.203, 6.21], [0.282, 7.858, 7.367], [1.754, 5.787, 7.468], [6.083, 5.442, 6.667], [7.268, 7.193, 10.445], [5.035, 0.348, 10.43], [0.398, 6.431, 8.177], [9.341, 2.633, 6.149], [6.433, 4.694, 10.324], [3.716, 2.499, 9.892], [2.081, 8.043, 5.453], [0.166, 2.857, 7.051], [4.703, 9.292, 6.044], [3.097, 3.95, 9.605], [6.062, 10.117, 6.555], [10.09, 9.16, 5.144], [6.186, 3.459, 12.683], [6.029, 2.026, 8.671], [3.633, 6.335, 11.356], [9.2, 10.286, 5.92], [0.806, 9.58, 9.508], [1.526, 3.726, 9.247], [0.902, 10.342, 10.974], [9.614, 5.577, 7.582], [10.105, 0.836, 11.185], [4.969, 2.73, 13.447], [9.648, 2.494, 9.326], [6.267, 6.156, 8.11], [4.436, 6.686, 12.685], [4.55, 5.86, 6.201], [2.384, 0.504, 11.069], [10.116, 6.56, 5.214], [7.469, 5.895, 5.894], [5.995, 3.833, 6.671], [8.076, 2.392, 7.129], [6.24, 0.571, 9.362], [1.121, 2.376, 17.972], [9.087, 5.544, 6.005], [8.907, 1.686, 10.496], [3.85, 4.76, 8.372], [0.818, 9.439, 12.321], [2.118, 6.966, 11.403], [4.674, 6.769, 10.148], [0.646, 6.252, 11.295], [6.465, 2.39, 7.153], [8.25, 2.872, 11.389], [0.433, 6.204, 9.703], [8.188, 6.968, 11.76], [2.666, 7.348, 20.057], [9.783, 3.604, 18.249], [4.444, 0.713, 21.687], [7.936, 1.975, 23.266], [2.576, 9.894, 19.52], [8.066, 1.008, 19.598], [4.398, 4.863, 15.864], [6.182, 3.126, 23.695], [3.152, 6.544, 15.557], [9.084, 9.797, 16.598], [9.682, 4.561, 22.164], [5.582, 1.686, 14.602], [4.443, 5.963, 21.682], [9.689, 0.684, 23.64], [0.932, 0.718, 21.683], [4.438, 7.222, 23.263], [6.27, 2.095, 19.876], [9.788, 2.188, 19.696], [9.691, 8.376, 23.693], [7.939, 8.691, 21.88], [4.441, 8.69, 21.875], [6.38, 7.353, 19.313], [8.025, 5.106, 17.956], [4.437, 1.975, 23.266], [7.938, 2.512, 18.022], [4.543, 6.311, 19.605], [0.246, 4.879, 12.008], [6.246, 3.613, 18.41], [4.214, 8.065, 18.286], [0.933, 1.976, 23.265], [0.059, 10.519, 17.671], [0.933, 3.442, 21.873], [0.935, 7.226, 23.26], [2.684, 1.917, 19.833], [7.712, 10.292, 18.062], [0.83, 6.318, 19.598], [6.192, 0.685, 23.638], [4.436, 3.437, 21.871], [2.685, 5.933, 23.625], [9.689, 9.813, 22.167], [7.932, 5.968, 21.683], [2.684, 4.556, 22.161], [7.933, 3.441, 21.875], [0.927, 5.966, 21.68], [4.492, 2.587, 18.206], [0.659, 6.74, 13.764], [6.181, 4.905, 20.032], [6.189, 8.959, 18.043], [1.52, 7.807, 17.914], [2.686, 8.373, 23.691], [4.907, 10.635, 17.674], [4.555, 1.032, 19.553], [0.953, 4.927, 18.211], [6.186, 5.933, 23.639], [9.651, 4.863, 20.05], [6.186, 8.375, 23.697], [0.795, 0.781, 19.384], [6.192, 9.808, 22.169], [7.944, 0.718, 21.684], [2.722, 3.556, 18.563], [8.087, 6.277, 19.621], [6.184, 4.56, 22.166], [6.025, 9.976, 19.958], [9.684, 3.127, 23.693], [2.686, 0.684, 23.634], [7.938, 7.223, 23.267], [2.685, 3.125, 23.691], [9.673, 7.371, 19.403], [9.659, 10.203, 20.124], [0.938, 8.693, 21.869], [9.682, 5.934, 23.635], [2.689, 9.809, 22.166], [1.32, 2.5, 15.854], [2.834, 4.866, 20.072], [1.168, 7.078, 15.918], [7.708, 8.096, 16.836], [8.104, 7.955, 13.078], [5.048, 9.275, 15.443], [10.357, 8.802, 15.296], [2.743, 3.777, 16.498], [4.418, 0.582, 15.788], [2.511, 0.913, 15.623], [10.088, 8.386, 13.378], [4.131, 3.856, 14.191], [0.994, 3.328, 14.12], [4.496, 5.126, 18.009], [10.24, 4.826, 13.995], [8.323, 4.376, 14.533], [7.849, 2.595, 15.596], [8.384, 0.639, 15.418], [7.865, 6.058, 15.974], [4.622, 7.602, 14.441], [6.163, 3.744, 16.356], [9.996, 5.847, 15.877]]}, "run_times": ["melt and quench of 2 cells with the learned potential PET-MAD, 64 runs (166 atoms): 2,500 to 6,075 s each on 4 vCPUs (AMD EPYC, Intel Xeon).", "r²SCAN relaxation, 127 runs (166 atoms): 131 to 1,155 s each on 16 vCPUs (AMD EPYC, Intel Xeon).", "HSE06 single point, 4 runs (166 atoms): 437 to 1,219 s each on 16 vCPUs (AMD EPYC, Intel Xeon)."]}